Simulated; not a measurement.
{"formula": "NaNpMoO6", "space_group": "P-31c", "property": "relaxed structure and formation energy", "method": {"name": "r²SCAN", "program": "dft", "known_error": "On compounds of Pa to Cm in our tests, with or without rVV10, it missed over 50 measured formation enthalpies by 0.07 to 0.08 eV per atom and 147 volumes by 2.2% on average."}, "notes": ["A learned potential took the relaxation's first steps, and DFT finished it. No distortion of lower symmetry was looked for, except any that an order of spins or orbitals brings, so the crystal may be unstable against one.", "The values with spin–orbit coupling rest on a further run, with no atom moved and the spins started along c. All the others leave it out. With Pa to Cm we haven't tested the coupling's effect on the formation energy against measurement, and it can differ much between functionals and between programs.", "The hull is built from a list of measured and predicted phases of these elements, in the same method. Most of those were relaxed by a learned potential and then loosely by DFT, which in a few left the potential's cell as it was.", "In our tests the cohesive energies of 22 transition metals missed by 0.4 eV per atom on average, and a compound carries its elements' errors in proportion.", "In our tests the cohesive energies of Th to Cm missed by up to 1 eV per atom.", "The formation energy is relative to bcc Na, α-Np, bcc Mo and O₂ molecules.", "Our list of phases has no other structure of this formula, so none was compared.", "A partly filled 5f shell has several states in r²SCAN, and a calculation can end in one that is up to 0.1 eV per atom above the lowest, with another gap and another ranking of the magnetic orders.", "The moments on neptunium are the spins alone, without the orbital moment, which opposes the spin and is usually as large or larger. The real moments on neptunium, and their order, may be quite different, or they may vanish.", "Neptunium has no stable isotope, so this crystal is radioactive.", "Without a U, r²SCAN can turn an insulating oxide or halide with moments into a metal.", "r²SCAN can give a metal moments that are too large, or that the real one lacks, and can choose the wrong order."], "caution": "Some of these results are doubtful; see the notes after them.", "structure": {"cell": {"a": 5.45, "c": 9.789}, "sites": [["Na", "2b", 0, 0, 0], ["Np", "2c", "1/3", "2/3", 0.25], ["Mo", "2d", "2/3", "1/3", 0.25], ["O", "12i", 0.0194, 0.3811, 0.6429]], "relaxed_in": "r²SCAN", "before_relaxation": {"source": "a calculated one from the Alexandria database", "space_group": "P-31c", "cell": {"a": 5.511, "c": 10.146}, "sites": [["Na", "2b", 0, 0, 0], ["Np", "2c", "1/3", "2/3", 0.25], ["Mo", "2d", "2/3", "1/3", 0.25], ["O", "12i", 0.0103, 0.3753, 0.6457]]}}, "values": {"formation_energy_eV_per_atom": -2.485, "energy_above_hull_meV_per_atom": 151, "cohesive_energy_eV_per_atom": 5.61, "band_gap_eV": 0.0, "states_at_fermi_level_per_eV_per_atom": 0.08, "unenhanced_sommerfeld_coefficient_mJ_per_K2_per_mol_of_atoms": 0.18, "density_g_per_cm3": 5.96, "volume_Å3_per_atom": 13.99, "magnetic_order": "ferromagnetic", "kind_of_order_is_decided_in_this_method": false, "net_moment_μB_per_formula_unit": 2.0, "formation_energy_with_spin_orbit_eV_per_atom": -2.513, "band_gap_with_spin_orbit_eV": 0.0, "states_at_fermi_level_with_spin_orbit_per_eV_per_atom": 0.08, "dimensions_of_bonding": 3, "is_polar": false, "nearest_neighbours_Å": {"Mo–O": 1.95, "Np–O": 2.09, "Na–O": 2.46}, "neighbours": {"Na": "6 O at 2.46 Å [NaO₆ octahedron]", "Np": "6 O at 2.09 Å [NpO₆ octahedron, angles 74 to 97°]", "Mo": "6 O at 1.95 Å [MoO₆ octahedron, angles 81 to 94°]", "O": "1 Mo at 1.95 Å, 1 Np at 2.09 Å and 1 Na at 2.46 Å"}, "shortest_distances_of_other_pairs_Å": {"Np–Mo": 3.15, "Na–Np": 3.99, "Na–Mo": 3.99}, "lowest_mixture_of_other_formulas": [{"formula": "Na2Mo2O7", "space_group": "Cmce", "share_of_atoms": 0.611, "formation_energy_eV_per_atom": -2.205, "structure_is_from": "the Materials Project"}, {"formula": "Np2O5", "space_group": "C2/c", "share_of_atoms": 0.389, "formation_energy_eV_per_atom": -3.315, "structure_is_from": "the Materials Project"}], "energy_above_that_mixture_meV_per_atom": 151}, "notes_on_the_results": {"notes": ["The states at the Fermi level are averaged over about 0.1 eV. Its bands overlap so little that this average may be what gives it most of them, so they and the Sommerfeld coefficient are only rough.", "Through its 6 O, Na shares corners with 6 Np and 6 Mo. Through its 6 O, Np shares edges with 3 Mo, and corners with 6 Na. Through its 6 O, Mo shares edges with 3 Np, and corners with 6 Na.", "The magnetic order is undecided, since the lowest states are too close to rank with confidence.", "It has no gap, as the valence and conduction bands overlap, by at least 0.09 eV. r²SCAN puts the filled 5f levels of neptunium too high and the empty ones too low, which can close a gap, and then makes its magnetic order unreliable.", "With spin–orbit coupling it has no gap, as the valence and conduction bands, of both spins together, overlap by at least 0.13 eV. Without it there is none, as they overlap by at least 0.09 eV. The two overlaps come from different k-points, so a change in them needn't all be the coupling's."]}, "run_times": {"relaxation_and_ground_state": ["The learned potential PET-OMat, first guess at the structure, which DFT may not use (18 atoms): 10 s on 4 vCPUs (Intel Xeon).", "r²SCAN single point, 6 runs (18 atoms): from 14 s (75 k-points, light settings) to 58 s (108 k-points, spin-polarised, light settings) on 4 vCPUs (Intel Xeon), summing to 3.8 min.", "r²SCAN single point, 13 runs (spin-polarised): from 27 s (18 atoms, 75 k-points, light settings) to 3.1 min (36 atoms, 54 k-points, light settings) on 16 vCPUs (Intel Xeon), summing to 20 min.", "r²SCAN relaxation (18 atoms, 196 k-points, spin-polarised, 7 steps): 1.7 min on 16 vCPUs (Intel Xeon).", "r²SCAN single point with band energies, 3 runs (18 atoms, 486 k-points, spin-polarised): from 42 s (bands at 13 k-points) to 1.8 min (bands at 123 k-points) on 16 vCPUs (Intel Xeon), summing to 3.6 min.", "r²SCAN single point with density of states (18 atoms, 75 k-points, 600-point k-mesh for the density of states, spin-polarised): 22 s on 16 vCPUs (Intel Xeon).", "r²SCAN+SOC single point with density of states (18 atoms, 75 k-points, 600-point k-mesh for the density of states): 2.4 min on 16 vCPUs (Intel Xeon).", "r²SCAN+SOC single point with band energies (18 atoms, 75 k-points, bands at 17 k-points): 93 s on 16 vCPUs (Intel Xeon).", "Together these used 8.1 vCPU-hours."]}}